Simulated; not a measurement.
{"formula": "C17H16BrClN2Pt", "space_group": "P-1", "property": "orbital make-up of the electronic states", "method": {"name": "r²SCAN+rVV10, with Löwdin's projections of the states", "program": "our DFT code", "known_error": "In our tests on 61 crystals, our DFT code and VASP agreed within 0.05 eV on a centre and 1 point on a share nine times in ten, but another choice of orbitals often changes a share by 10 to 60% of itself, and typically moves a centre by 0.1 eV, or by 0.3 for an early metal's d and 0.7 for a metal's p."}, "notes": ["Our DFT code projects the states on free atoms' orbitals, made orthogonal by Löwdin's method, and our own script averages over energy, so counts and shares are approximate.", "A shell's centre is the mean energy of the middle 80% of its filled states, over all its element's atoms, and its marks are the means around their 10% and 90% points. Its count includes its share of the bonds, so a formally empty shell has one too.", "Energies are from the valence-band top, and states are counted down to −12 eV. A shell may have gaps between its marks, so its centre is a mean and needn't be a level. Weight in a distant band can pull a mark far out, and the centre too.", "The shares of the highest filled and the lowest empty state are means over any states that are degenerate with them. Those within 0.3 eV can differ, since a flatter band nearby can outweigh that state.", "The rest of the states lies in shells that aren't named, such as most elements' outer s, or in no orbital, as between the atoms. Most metals' empty p shells aren't projected on, so their neighbours' counts and shares take in part of that weight.", "These states are calculated without spin–orbit coupling, which would split Br 4p and Pt 5d.", "The remaining notes are on the crystal's structure and ground state.", "In a crystal of molecules, the gap in r²SCAN+rVV10 was typically 35 to 45% narrower than by G₀W₀ in our tests.", "With spin–orbit coupling a gap in r²SCAN+rVV10 is usually too narrow, so it needn't be nearer the real one than the gap without."], "caution": "Some of these results are doubtful; see the notes after them.", "values": {"filled_shells": {"N 2p": {"electrons_per_atom": 3.4, "centre_eV": -6.16, "lower_mark_eV": -11.1, "upper_mark_eV": -1.8}, "H 1s": {"electrons_per_atom": 0.7, "centre_eV": -5.95, "lower_mark_eV": -9.5, "upper_mark_eV": -3.6}, "Pt 5d": {"electrons_per_atom": 8.5, "centre_eV": -1.35, "lower_mark_eV": -4.9, "upper_mark_eV": -0.1}, "C 2p": {"electrons_per_atom": 2.8, "centre_eV": -5.16, "lower_mark_eV": -9.5, "upper_mark_eV": -1.4}, "Br 4p": {"electrons_per_atom": 5.0, "centre_eV": -2.8, "lower_mark_eV": -5.9, "upper_mark_eV": -1.4}, "Cl 3p": {"electrons_per_atom": 5.6, "centre_eV": -1.77, "lower_mark_eV": -3.8, "upper_mark_eV": -0.3}}, "shares_within_0.3_eV_of_the_valence_band_top_percent": {"Pt 5d": 49, "C 2p": 25, "Cl 3p": 14, "N 2p": 4, "Br 4p": 1, "H 1s": 1, "the rest": 5}, "shares_within_0.3_eV_of_the_conduction_band_bottom_percent": {"C 2p": 84, "N 2p": 10, "Br 4p": 1, "H 1s": 1, "the rest": 5}, "shares_of_the_highest_filled_state_percent": {"C 2p": 42, "Pt 5d": 33, "Cl 3p": 14, "N 2p": 6, "Br 4p": 2, "H 1s": 1, "the rest": 1}, "shares_of_the_lowest_empty_state_percent": {"C 2p": 83, "N 2p": 10, "Br 4p": 1, "H 1s": 1, "the rest": 5}}, "structure": {"cell": {"a": 8.661, "b": 9.7, "c": 10.466, "alpha": 84.41, "beta": 71.03, "gamma": 79.77}, "sites": [["N", "2i", 0.1879, 0.2121, 0.1033], ["N", "2i", 0.2168, 0.4085, 0.1808], ["H", "2i", 0.1251, 0.8911, 0.233], ["H", "2i", 0.1546, -0.0048, 0.4333], ["H", "2i", 0.1237, 0.5372, 0.8346], ["H", "2i", 0.152, 0.0394, 0.0189], ["H", "2i", 0.1132, 0.608, 0.5788], ["H", "2i", 0.1909, 0.2442, 0.4216], ["H", "2i", 0.1408, 0.7772, 0.4856], ["H", "2i", 0.1977, 0.2887, 0.9018], ["H", "2i", 0.1712, 0.7634, 0.7095], ["H", "2i", 0.3195, 0.3979, 0.4952], ["H", "2i", 0.3976, 0.6192, 0.088], ["H", "2i", 0.4081, 0.7947, 0.2914], ["H", "2i", 0.4319, 0.3531, 0.7414], ["H", "2i", 0.4502, 0.8429, 0.9591], ["H", "2i", 0.4769, 0.2566, 0.5958], ["H", "2i", 0.4967, 0.4141, 0.3411], ["Pt", "2i", 0.19, 0.5512, 0.3261], ["C", "2i", 0.1485, 0.9981, 0.2275], ["C", "2i", 0.1625, 0.0577, 0.3405], ["C", "2i", 0.1612, 0.0763, 0.1099], ["C", "2i", 0.1851, 0.195, 0.3351], ["C", "2i", 0.1967, 0.2743, 0.2143], ["C", "2i", 0.2055, 0.3107, 0.9984], ["C", "2i", 0.1934, 0.6046, 0.8636], ["C", "2i", 0.1797, 0.6647, 0.4887], ["C", "2i", 0.2246, 0.4315, 0.0472], ["C", "2i", 0.22, 0.7312, 0.7925], ["C", "2i", 0.2545, 0.564, 0.9722], ["C", "2i", 0.3113, 0.8159, 0.8283], ["C", "2i", 0.3475, 0.6509, 0.0053], ["C", "2i", 0.3473, 0.6107, 0.4171], ["C", "2i", 0.3785, 0.4616, 0.4077], ["C", "2i", 0.3771, 0.7766, 0.9334], ["C", "2i", 0.4682, 0.704, 0.3372], ["Br", "2i", 0.3457, 0.9891, 0.7303], ["Cl", "2i", 0.0557, 0.3299, 0.7149]], "relaxed_in": "r²SCAN+rVV10", "starting_structure": "a measured one from the Crystallography Open Database"}, "ground_state": {"method": "r²SCAN+rVV10", "program": "our DFT code", "energy_above_hull_meV_per_atom": 242, "magnetic_order": "none"}, "notes_on_the_results": {"notes": ["What a shell has below the lowest energy that is counted, as in the 2s bands of N, O and F, is left out, so its count can be short. That limit may run through a band here, so the marks and centres of N 2p may depend on it.", "The remaining notes are on the crystal's structure and ground state.", "The crystal's relaxation moved far from the starting structure."]}, "run_times": {"this_property": ["Our DFT code, r²SCAN+rVV10 single point with density of states (76 atoms, 3×3×3 k-mesh, 252-point k-mesh for the density of states): 3.1 min on 16 vCPUs (AMD EPYC)."]}}